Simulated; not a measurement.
{"formula": "Y2RhGa2", "space_group": "C2/m", "property": "Bader charges", "method": {"name": "r²SCAN, with Bader's analysis of the density", "program": "our DFT code", "known_error": "In our tests on over 100 crystals, our DFT code's and VASP's mean charges of an element differed by 0.01 e in the median, and by about 0.3 e at most, in perchlorates, where our DFT code's match a calculation with all the electrons."}, "notes": ["Sites are numbered by element in the order of the structure's list, and are given only where an element's atoms differ by 0.05 e or more.", "A Bader charge is not an oxidation state: in a salt it's usually smaller, and in an alloy it also counts how the atoms share the space.", "Our own script averages the atoms' charges, and gives any maximum of the density on a bond between two like atoms of a non-metal or metalloid to those atoms.", "Electrons between the atoms, as in an electride, count as an atom's unless the density has a maximum there."], "values": {"mean_charges_e": {"Y": 1.63, "Rh": -1.44, "Ga": -0.91}, "charges_of_unlike_sites_e": {"Ga1": -0.35, "Ga2": -1.46}, "mean_basin_volumes_Å3": {"Y": 16.9, "Rh": 24.7, "Ga": 23.6}}, "structure": {"cell": {"a": 10.874, "b": 4.236, "c": 10.384, "beta": 117.96}, "sites": [["Y", "4i", 0.0061, 0, 0.3287], ["Y", "4i", 0.1868, 0, 0.1159], ["Rh", "4i", 0.2751, 0, 0.6369], ["Ga", "4i", 0.3549, 0, 0.4405], ["Ga", "4i", 0.4834, 0, 0.1159]], "relaxed_in": "r²SCAN", "starting_structure": "a calculated one from the Alexandria database"}, "ground_state": {"method": "r²SCAN", "program": "our DFT code", "energy_above_hull_meV_per_atom": 18, "magnetic_order": "none"}, "run_times": {"this_property": ["Our DFT code, r²SCAN single point with Bader charges (10 atoms, 480 k-points): 18 s on 16 vCPUs (AMD EPYC)."]}}